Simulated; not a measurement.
{"formula": "Rb2PoI6", "space_group": "I4/m", "property": "electric field gradients and quadrupole couplings", "method": {"name": "r²SCAN+rVV10", "program": "dft", "known_error": "In our tests on 74 crystals, 83 quadrupole couplings of various elements lay typically 10% from the measured ones, and within 25% four times in five, though small ones can be far off."}, "notes": ["The gradients are for atoms at rest. Vzz is the tensor's principal value of largest size. A coupling is the size of eQVzz/h, for the isotope's tabulated quadrupole moment Q (Stone, IAEA, INDC(NDS)-0833, 2021). A site's number counts its element's sites in the structure's order.", "Spin–orbit coupling is left out, which can move the gradients at and beside Po and I. In our tests it moved some heavy elements' by next to nothing, and Bi's in Bi₂Se₃ by over half.", "We haven't compared a gradient at Po with measurement, so the known error doesn't cover it.", "The remaining notes are on the crystal's structure and ground state.", "Nearly all the compounds of Po from which the hull is built are copies of like elements' compounds, so a missing competing phase is likelier than usual.", "Without spin–orbit coupling, the gap in r²SCAN+rVV10 of a compound of Pb, Bi or Po can be far wider than the real one, as it is in PbTe and Bi₂Te₃.", "With spin–orbit coupling a gap in r²SCAN+rVV10 is usually too narrow, so it needn't be nearer the real one than the gap without."], "values": {"sites": {"Rb": {"Vzz_1e21_V_per_m2": -1.68, "asymmetry": 0.0, "isotope": "87Rb", "quadrupole_coupling_size_MHz": 5.41, "highest_NQR_line_MHz": 2.71}, "Po": {"Vzz_1e21_V_per_m2": 7.28, "asymmetry": 0.0}, "I1": {"Vzz_1e21_V_per_m2": 52.2, "asymmetry": 0.0, "Vzz_axis": "along c (towards a neighbouring Po)", "isotope": "127I", "quadrupole_coupling_size_MHz": 868, "highest_NQR_line_MHz": 260}, "I2": {"Vzz_1e21_V_per_m2": 54.3, "asymmetry": 0.08, "Vzz_axis": "at right angles to c (towards a neighbouring Po)", "isotope": "127I", "quadrupole_coupling_size_MHz": 903, "highest_NQR_line_MHz": 270}}}, "structure": {"cell": {"a": 8.006, "c": 12.275}, "sites": [["Rb", "4d", 0, 0.5, 0.25], ["Po", "2a", 0, 0, 0], ["I", "4e", 0, 0, 0.2453], ["I", "8h", 0.2027, 0.3154, 0]], "relaxed_in": "r²SCAN+rVV10", "starting_structure": "a guess, made by putting other elements into another crystal's structure, with its cell estimated from like compounds, by learned potentials and a fit to DFT's volumes"}, "ground_state": {"method": "r²SCAN+rVV10", "program": "dft", "energy_above_hull_meV_per_atom": 0, "magnetic_order": "none"}, "notes_on_the_results": {"notes": ["By Löwdin's projections, I1's p orbital along the axis of Vzz holds 1.53 electrons, and the two across it 1.93 each on average; I2's p orbital along the axis of Vzz holds 1.53 electrons, and the two across it 1.93 each on average. These counts move charge from anions to cations, so they compare only between sites with like neighbours, and to about 0.03 electron. In our tests such counts followed large changes of a gradient, but not always those of about 10%."]}, "run_times": {"this_property": ["r²SCAN+rVV10 single point with electric field gradients (9 atoms, 5×5×5 k-mesh): 43 s on 4 vCPUs (Intel Xeon).", "r²SCAN+rVV10 single point (9 atoms, 5×5×5 k-mesh): 54 s on 4 vCPUs (Intel Xeon).", "Together these used 6.5 vCPU-minutes."]}}